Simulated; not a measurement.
{"formula": "Ag2TiO3", "space_group": "C2/c", "property": "effective masses", "method": {"name": "r²SCAN without spin–orbit coupling or phonons, as the bare bands' conductivity masses, averaged over each edge's carriers at 300 K", "program": "The DFT code and BoltzTraP2 26.3.1", "known_error": "We have no test on bands as narrow as its holes', whose masses depend strongly on the functional, and whose real carriers often hop as small polarons, while in our tests the electrons' masses of 12 semiconductors were 8% off HSE06's."}, "notes": ["A carrier's mass is the harmonic mean over directions.", "The distance to the next band is the least at one k-point, among the states within 0.1 eV of the edge.", "Coordinates of k are in the reciprocal axes of the conventional cell.", "The remaining notes are on the crystal's structure and ground state.", "r²SCAN puts Cu's and Ag's filled d levels too high, so such a compound's gap is typically 0.8 to 1.5 eV too narrow, and can close."], "values": {"electron_mass_mₑ": 1.1, "electron_masses_by_direction_mₑ": {"at 21° from the normal to the bc plane": 0.79, "along b": 0.83, "at 21° from c": 3.4}, "electron_density_of_states_mass_mₑ": 1.3, "effective_density_of_conduction_states_at_300_K_per_cm3": 3.8e+19, "conduction_bottom_at": "Γ", "distance_to_the_next_conduction_band_eV": 0.45, "hole_mass_mₑ": 4.2, "hole_masses_by_direction_mₑ": {"at 4° from c": 2.2, "at 4° from the normal to the bc plane": 7.3, "along b": 7.7}, "hole_density_of_states_mass_mₑ": 5.3, "effective_density_of_valence_states_at_300_K_per_cm3": 3.1e+20, "valence_top_at": "near k = (1, 0.33, 0)", "distance_to_the_next_valence_band_eV": 0.0}, "structure": {"cell": {"a": 17.148, "b": 7.708, "c": 5.001, "beta": 104.95}, "sites": [["Ag", "8f", 0.0945, 0.0939, 0.0846], ["Ag", "8f", 0.2498, 0.3721, 0.2346], ["Ti", "8f", 0.0767, 0.3785, 0.6191], ["O", "4e", 0, 0.4265, 0.25], ["O", "4e", 0, 0.7653, 0.25], ["O", "8f", 0.134, 0.1945, 0.5372], ["O", "8f", 0.1352, 0.4314, 0.9892]], "relaxed_in": "r²SCAN", "starting_structure": "a measured one from the Crystallography Open Database"}, "ground_state": {"method": "r²SCAN", "program": "dft", "energy_above_hull_meV_per_atom": 9, "magnetic_order": "none"}, "run_times": {"this_property": ["r²SCAN single point with band energies, 5 runs (24 atoms, 32 k-points): from 17 s (bands at 51 k-points) to 31 s (bands at 320 k-points) on 16 vCPUs, summing to 2.0 min.", "r²SCAN single point with band energies, 2 runs (24 atoms, 32 k-points): 14 s (bands at 1 k-point) and 19 s (bands at 10 k-points) on 4 vCPUs (AMD EPYC).", "BoltzTraP2, band interpolation and Boltzmann transport (24 atoms, 8 bands, 573 irreducible k-points): 21 s on 4 vCPUs (Intel Xeon).", "Together these used 36 vCPU-minutes."]}}